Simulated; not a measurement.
{"formula": "TaNi2Ir", "space_group": "P4/mmm", "property": "plasma frequency and Fermi velocity", "method": {"name": "r²SCAN", "program": "The DFT code and BoltzTraP2 26.3.1", "known_error": "In our tests on 28 metals, its plasma frequencies missed the measured ones by 13% in the median and were mostly too high, most of all in the magnets Fe and FeSn, at 1.7 and 2.6 times the measured."}, "notes": ["BoltzTraP2 interpolated the bands from 356 irreducible k-points. The sums over the Fermi surface are at 300 K, without spin–orbit coupling. The plasma frequency is Drude's, unscreened. All electrons are taken to have one mean free path λ, which isn't calculated. Correlations that make electrons heavier are left out."], "caution": "The crystal's structure or ground state is in some doubt; see the notes after the results.", "values": {"plasma_frequency_eV": 2.78, "rms_fermi_velocity_1e5_m_per_s": 4.44, "resistivity_times_mean_free_path_1e-16_ohm_m2": 32.6, "lowest_plasma_frequency_eV": 2.75, "highest_plasma_frequency_eV": 2.79, "resistivity_times_mean_free_path_along_best_axis_1e-16_ohm_m2": 31.7, "resistivity_times_mean_free_path_along_worst_axis_1e-16_ohm_m2": 34.6}, "structure": {"cell": {"a": 3.72, "c": 3.775}, "sites": [["Ta", "1a", 0, 0, 0], ["Ni", "2e", 0, 0.5, 0.5], ["Ir", "1c", 0.5, 0.5, 0]], "relaxed_in": "r²SCAN", "starting_structure": "a calculated one from the Alexandria database"}, "ground_state": {"method": "r²SCAN", "program": "dft", "energy_above_hull_meV_per_atom": 27, "magnetic_order": "none"}, "notes_on_the_results": {"notes": ["The plasma frequency is 2.79 eV in the ab plane and 2.75 along c, with a root mean square of 2.78. On their own k-mesh, these sums have 0.20 states per eV and atom at the Fermi level.", "The resistivity times λ is 31.7 × 10⁻¹⁶ Ω m² in the ab plane and 34.6 along c, with a harmonic mean of 32.6.", "The remaining notes are on the crystal's structure and ground state.", "The crystal lies 27 meV per atom above another structure of this formula, one from OQMD in space group Cmcm."]}, "run_times": {"this_property": ["r²SCAN single point with band energies, 3 runs (4 atoms, 864 k-points): from 6 s (bands at 135 k-points) to 22 s (bands at 320 k-points) on 4 vCPUs, summing to 34 s.", "BoltzTraP2, band interpolation and Boltzmann transport, 2 runs (4 atoms, 6 bands): 8 s (135 irreducible k-points) and 9 s (356 irreducible k-points) on 4 vCPUs (AMD EPYC).", "Together these used 3.4 vCPU-minutes."]}}